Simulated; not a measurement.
{"formula": "Gd2Ti3Ge4", "space_group": "Pnma", "property": "magnetic ground state among collinear orders", "method": {"name": "r²SCAN", "program": "dft", "known_error": "On compounds whose moments are Gd's in our tests, it told rightly whether a magnet has a net moment or is an antiferromagnet in 74 of 88, and gave a net moment to 14 of the 68 antiferromagnets. Its competing phases and elements may have used any of our builds. Put on one zero, their energies agreed within 0.13 meV per atom in nine of ten, but about one magnetic run in fifty ended in another state."}, "notes": ["The moments are spins alone, and a site's is that within a sphere whose radius is about 0.4 of its atom's shortest bond.", "A label such as Ti1 counts that element's sites, in the structure's order.", "r²SCAN can give a metal moments that are too large, or that the real one lacks, and can choose the wrong order."], "caution": "Some of these results are doubtful; see the notes after them.", "structure": {"cell": {"a": 7.04, "b": 13.524, "c": 7.205}, "sites": [["Gd", "8d", -0.0047, 0.0959, 0.1722], ["Ti", "4c", 0.3298, 0.25, 0.9891], ["Ti", "8d", 0.1589, 0.1262, 0.6693], ["Ge", "4c", 0.1885, 0.25, 0.3726], ["Ge", "4c", 0.4606, 0.25, 0.6339], ["Ge", "8d", 0.172, 0.5434, 0.4552]], "relaxed_in": "r²SCAN", "starting_structure": "a calculated one from the Open Quantum Materials Database"}, "values": {"magnetic_order": "ferromagnetic", "kind_of_order_is_decided_in_this_method": true, "net_moment_μB_per_formula_unit": 16.68, "magnetisation_T": 1.13, "site_moments_μB": {"Gd": 7.12, "Ti1": 0.75, "Ti2": 0.43, "Ge1": -0.09, "Ge2": -0.06, "Ge3": -0.08}, "spin_polarisation_at_fermi_level_percent": -9, "list_of_orders": [{"order": "parallel spins", "energy_meV_per_magnetic_atom": 0}, {"order": "spins opposed in none of the Ti1–Ti2 pairs at 3.08 Å, none of the Ti2–Ti2 pairs at 3.71 Å, all at 4.76 Å, none of the Ti1–Ti1 pairs at 4.93 Å and all of the Gd–Ti2 pairs at 3.39 Å", "energy_meV_per_magnetic_atom": 35}, {"order": "spins opposed in none of the Ti1–Ti2 pairs at 3.08 Å, half of the Ti1–Ti1 pairs at 4.93 Å and none of the Gd–Ti2 pairs at 3.39 Å (0.4 to 0.8 μB on only 2/3 of the Ti)", "energy_meV_per_magnetic_atom": 37}]}, "ground_state": {"method": "r²SCAN", "program": "dft", "energy_above_hull_meV_per_atom": 0}, "notes_on_the_results": {"notes": ["By their coarse meshes of k-points, the list's energies can be several meV off.", "The polarisation is averaged over about 0.1 eV, and is negative since it favours the minority spin.", "This is the lowest state found from 18 collinear starts. The list's distances and energies, per magnetic atom, are from rougher runs with fewer k-points, on the structure relaxed from parallel spins. With the two compared states relaxed and with the full k-points, the best other state lies 33 meV per magnetic atom higher. The list leaves out further states, from +41 up. The atoms that count as magnetic here are all of the Gd and 1/3 of the Ti."]}}